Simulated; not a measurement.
{"property": "core-level binding energies and their shifts (XPS)", "molecule": "glycol", "molecule_name": "ethylene glycol", "structure_from": "One conformer of a single free molecule, which r²SCAN+rVV10 in our DFT code relaxed from the learned potential OrbMol's. Some such vapours are largely dimers, and some of these compounds may never have been made.", "definition": "A binding energy is the energy that takes one electron out of that atom's core shell, with the other electrons relaxed and the nuclei held, as in the main line of an X-ray photoelectron spectrum (XPS). It counts from the vacuum level. A shift is this line less the other, so that a positive one is a higher binding energy. Its initial-state part is the change in the depth of the shell's Kohn–Sham level without a hole, and its final-state part is the rest, which is negative where the hole is better screened. Satellites, multiplets and vibrations are left out.", "method": "Plane-wave PAW DFT in VASP 6.6.1, in r²SCAN, HSE06, RPBE and PBEsol, all on that one structure, with a cutoff of 450 eV, real-space projectors, Gaussian smearing of 0.05 eV and a cube 15 Å wide, with the Coulomb kernel cut off. The PAW files are O, C and H. Each energy is the difference of two self-consistent total energies, with and without the hole (ΔSCF). The hole is spherical and has no spin, and the rest of the core is frozen. The runs have no spin. The electron leaves the molecule. With a hole the bands' fillings are held, with few or no empty bands, so VASP's warnings of too few bands and of their order are expected. The energy is minimised until a step gains under 3 meV, or for at most 40 steps (twice, if those still gain over 30), in PBEsol from the ground state's orbitals, and then in each other functional from the last one's. That aims at the state which grows out of the ground state, though where the hole pulls an empty level down, electrons can drift into it. Charges are Bader's, from critic2, and count the hole's own. They're only a rough guide to a shift, since a hole makes its atom's basin swell, and the border between two atoms of one element moves easily.", "scale": "The calculation gives only differences, so each functional is made to match one measured line of each element, which no shift depends on: O 1s at 539.9 eV in H2O gas (as given by Ozaki et al., 2016); C 1s at 290.84 eV in CH4 gas (as given by Wang and Chong, 2025).", "known_errors": "Our lab check was on free molecules. r²SCAN missed 90 measured shifts between two gases or two atoms of one by 0.14 eV on average, or 7% of their mean size (HSE06 by 0.16 eV, RPBE by 0.21 eV and PBEsol by 0.17 eV), and by 0.8 at most, and had the right sign in 86 of the 86 of 0.2 eV or more. That met our own marks. On the molecules by which we chose the PAW files, r²SCAN's shifts differed on average from those of all-electron PySCF, whose whole core relaxes, by 0.03 eV for O (2%; 8 molecules; 0.05 eV in the final-state part alone) and 0.05 eV for C (1%; 10 molecules; 0.03 eV in the final-state part alone). A line also depends on its structure: bonds 0.02 Å shorter moved one molecule's Hf 4f by 0.22 eV.", "second_code": "PySCF repeated the shifts on the same structures, also with a spherical hole that has no spin, but always in the line's own shell, and with the whole core relaxed. Its r²SCAN has all electrons, scalar relativity (X2C), and Dyall's triple-zeta basis, with its core functions on the hole's atom. That missed 84 of our check's measured shifts by 0.14 eV on average, or 7%, where VASP's r²SCAN missed them by 0.13. Its CCSD(T) correlates the valence of a Hartree–Fock state, in which our own script holds the hole as a fixed potential. It has no relativity, and def2-TZVP, which is uncontracted on the hole's atom. That missed 59 of our check's measured shifts by 0.07 eV on average, or 3%, where VASP's r²SCAN missed them by 0.10.", "lines": [{"line": "O 1s", "atom": "O1", "which_is": "O bonded to H and C", "atoms_like_it_with_itself": 1, "bond_lengths_ang": {"H": [0.96], "C": [1.42]}, "binding_energy_eV": {"r²SCAN": 538.63, "HSE06": 538.63, "RPBE": 538.59, "PBEsol": 538.69}, "shifts": [{"from": "free H2O's O bonded to 2 H", "eV": {"r²SCAN": -1.27, "HSE06": -1.27, "RPBE": -1.31, "PBEsol": -1.21}, "initial-state_part_in_r²SCAN_eV": -0.28, "final-state_part_in_r²SCAN_eV": -0.99}], "that_shift_in_PySCF": {"eV": {"r²SCAN": -1.25, "CCSD(T)": -1.18}}, "in_r²SCAN": {"bader_charge_without_and_with_the_hole_e": [-1.18, -0.7]}}, {"line": "O 1s", "atom": "O2", "which_is": "O bonded to H and C", "atoms_like_it_with_itself": 1, "bond_lengths_ang": {"H": [0.96], "C": [1.43]}, "binding_energy_eV": {"r²SCAN": 539.17, "HSE06": 539.17, "RPBE": 539.12, "PBEsol": 539.24}, "shifts": [{"from": "free H2O's O bonded to 2 H", "eV": {"r²SCAN": -0.73, "HSE06": -0.73, "RPBE": -0.78, "PBEsol": -0.66}, "initial-state_part_in_r²SCAN_eV": 0.27, "final-state_part_in_r²SCAN_eV": -1.0}], "that_shift_in_PySCF": {"eV": {"r²SCAN": -0.71, "CCSD(T)": -0.63}}, "in_r²SCAN": {"bader_charge_without_and_with_the_hole_e": [-1.17, -0.67]}}, {"line": "C 1s", "atom": "C3", "which_is": "C bonded to 2 H, O and C", "atoms_like_it_with_itself": 2, "bond_lengths_ang": {"H": [1.09, 1.1], "O": [1.42], "C": [1.51]}, "binding_energy_eV": {"r²SCAN": 292.3, "HSE06": 292.34, "RPBE": 292.22, "PBEsol": 292.32}, "shifts": [{"from": "free CH4's C bonded to 4 H", "eV": {"r²SCAN": 1.46, "HSE06": 1.5, "RPBE": 1.38, "PBEsol": 1.48}, "initial-state_part_in_r²SCAN_eV": 1.83, "final-state_part_in_r²SCAN_eV": -0.37}], "that_shift_in_PySCF": {"eV": {"r²SCAN": 1.43, "CCSD(T)": 1.43}}, "in_r²SCAN": {"bader_charge_without_and_with_the_hole_e": [0.53, -0.56], "range_of_the_like_atoms'_initial-state_shifts_from_this_one_eV": [0.0, 0.21]}}], "agreement_of_the_functionals": {"shifts_whose_sign_they_agree_on": 3, "shifts_whose_sign_they_disagree_on": 0, "their_mean_span": "0.11 eV, or 10% of the shifts' mean size"}, "structure": {"about": "In Å. The atoms with lines are numbered.", "atoms": ["O1 0.00 0.00 0.00", "O2 -1.52 2.33 -0.05", "C3 -1.09 0.18 -0.89", "C -2.15 1.07 -0.29", "H 0.26 0.88 0.28", "H -1.50 -0.81 -1.09", "H -0.75 0.61 -1.84", "H -2.51 0.64 0.65", "H -2.99 1.18 -0.99", "H -2.10 2.87 0.49"]}, "run_times": ["a molecule's ground state and core hole in PySCF, in r²SCAN, 3 runs (10 atoms): 84 to 94 s each on 16 vCPUs (AMD EPYC).", "a molecule's ground state and core hole in PySCF, in CCSD(T), 3 runs (10 atoms): 130 to 143 s each on 16 vCPUs (AMD EPYC, Intel Xeon)."]}